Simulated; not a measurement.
{"molecule": "W(CO)(NO)", "what": "The cross section and rate for the ionisation of carbonyl(nitrosyl)tungsten by electrons, with its polarisability, in the gas", "formula": "CNO2W", "ligands": {"CO": "carbonyl", "NO": "nitrosyl"}, "about": "Each species is calculated as one molecule in vacuum, in its lowest form found. Molecules are chosen to fill series, and some have never been made.", "series": ["The ions of M(CO)(NO), in the gas", "The ions of W(CO)L (L neutral), in the gas", "The ions of W(CO)ₙ(NO), in the gas"], "method": {"structure": "The lowest form found of the neutral, a doublet, from starts that the learned potential OrbMol-v2 proposed. It was relaxed in ωB97X-D3(BJ), in PySCF.", "cross_section": "The binary-encounter-Bethe (BEB) model of Kim and Rudd (Phys. Rev. A 50, 3954), a formula with no fitted constant, on the binding and kinetic energies of Hartree–Fock orbitals from PySCF 2.15.1. Those are in def2-TZVP. The level with the largest share (89%) of the orbital that ωB97X-D3(BJ)'s ion lacks is moved to ωB97M-V's vertical ionisation energy, as is any that lies above that, and the others keep Hartree–Fock's energies, which are often too deep. The rates depend strongly on those levels, so they're rougher than the peak. It's the total over all the ions that a collision gives, but leaves out excitation followed by autoionisation. Orbitals of like energies are listed together. Atoms beyond Ne have that basis uncontracted, and SBKJC core potentials, after Huo and Kim (Chem. Phys. Lett. 319, 576). Ionisation from those cores is left out.", "on_G₀W₀'s_levels": "The same sum, on ωB97X-D3(BJ)'s orbitals in that basis, with their binding energies from PySCF's G₀W₀ (density-fitted, by analytic continuation), and with no level moved. Each estimates a band of the photoelectron spectrum, without spin–orbit coupling, though beyond about 20 eV a real band often breaks up into satellites. Levels that DFT puts deeper than 40 eV only keep DFT's energies, and are marked so. A level's make-up is Löwdin's, in the free atoms' orbitals. Each spin has levels of its own, which only roughly stand for the ion's multiplets.", "dipole_and_polarisability": "ωB97M-V without its VV10 term, in PySCF, with all electrons in x2c-TZVPPall and diffuse functions. The polarisability is the electronic part alone, from the dipole in small static fields."}, "checks_against_measurements": ["On 1 measured peak cross section of a transition metal's compound, BEB on Hartree–Fock's levels is off by 0.30 Å² (2.0%), but that is too few to judge. BEB on G₀W₀'s levels is off by 9.7%.", "The rates, and the cross sections away from the peak, aren't checked.", "On 23 measured first photoelectron bands of transition metals' compounds (mostly closed shells), G₀W₀ is off by a mean of 0.25 eV (2.6%) and at most 0.7 eV, which passes the limit of 5% that was set beforehand. Their deeper levels aren't checked.", "On 16 measured polarisabilities (of hydrides, halides, three metallocenes and OsO4), ωB97M-V is off by a mean of 0.31 Å³ (3.6%), which passes the limit of 6% that was set beforehand, as do its trends. It had no case like this one, so this counts as unchecked."], "doubts": ["Some of these results are doubtful; see the notes after them."], "vertical_ionisation_energy_eV": {"ωB97M-V": 7.38, "PBE0-D3(BJ)": 7.52, "r²SCAN-D4": 7.55, "B2GP-PLYP-D3(BJ)": 7.57, "CCSD(T)": 7.6}, "Hartree–Fock_orbitals_[binding_eV,kinetic_eV,electrons]": [[7.8, 41.1, 1, "moved to the ionisation energy"], [9.1, 26.8, 1], [9.9, 46.9, 1], [10.1, 46.3, 2], [10.8, 59.6, 1], [11.1, 62.0, 1], [15.2, 48.6, 2], [15.5, 49.2, 2], [16.4, 47.6, 1], [17.0, 51.5, 2], [17.4, 53.8, 1], [18.0, 65.1, 1], [19.1, 67.2, 1], [19.4, 55.0, 2], [20.5, 65.5, 1], [21.3, 63.8, 1], [23.5, 69.5, 1], [27.1, 74.7, 1], [39.5, 75.2, 3], [41.9, 76.3, 1], [50.8, 50.9, 1], [52.1, 49.0, 2], [55.6, 48.5, 3], [92.1, 36.6, 1], [94.9, 35.9, 1], [308.1, 436.1, 2], [426.2, 602.0, 2], [560.6, 794.4, 4]], "BEB_cross_section_Å²": {"8 eV": 0.0694, "10 eV": 0.394, "12 eV": 1.17, "15 eV": 2.32, "20 eV": 4.29, "30 eV": 7.41, "50 eV": 10.0, "70 eV": 10.8, "100 eV": 10.7, "200 eV": 8.9, "500 eV": 5.43, "1000 eV": 3.35}, "its_peak": {"eV": 82, "Å²": 10.9}, "BEB_rate_coefficient_for_Maxwellian_electrons_m³_per_s": {"kT = 2 eV": {"value": 5.9e-16, "with_the_methods'_highest_and_lowest_ionisation_energies": [5.5e-16, 5.9e-16]}, "kT = 3 eV": {"value": 3.5e-15, "with_the_methods'_highest_and_lowest_ionisation_energies": [3.3e-15, 3.5e-15]}, "kT = 5 eV": {"value": 1.8e-14, "with_the_methods'_highest_and_lowest_ionisation_energies": [1.7e-14, 1.8e-14]}, "kT = 10 eV": {"value": 8e-14, "with_the_methods'_highest_and_lowest_ionisation_energies": [7.9e-14, 8e-14]}}, "on_G₀W₀'s_levels": {"G₀W₀_levels_[binding_eV,kinetic_eV,electrons,make-up]": [[7.3, 43.5, 1, "70% W 5d"], [7.8, 26.2, 1, "49% W 6s, 47% W 5d"], [7.8, 43.9, 1, "78% W 5d"], [8.5, 56.6, 1, "44% O 2p, 36% W 5d"], [8.6, 52.5, 1, "52% W 5d, 37% O 2p"], [8.8, 52.4, 2, "50% W 5d, 40% O 2p"], [14.5, 53.3, 4, "63% O 2p, 26% C 2p"], [14.9, 52.8, 2, "38% O 2p, 24% C 2p"], [15.0, 50.5, 1, "47% N 2p, 44% O 2p"], [15.3, 51.6, 1, "48% N 2p, 45% O 2p"], [15.4, 49.6, 2, "42% O 2p, 40% N 2p"], [16.2, 67.8, 2, "46% O 2p, 20% N 2p"], [18.1, 64.5, 2, "40% O 2p, 26% C 2s"], [21.4, 73.3, 2, "36% N 2s, 21% O 2s"], [33.4, 77.8, 2, "58% O 2s"], [34.6, 75.3, 2, "46% O 2s, 26% N 2s"], [47.6, 49.7, 2, "98% W 5p", "DFT's"], [48.5, 49.1, 4, "97% W 5p", "DFT's"], [83.7, 36.9, 2, "96% W 5s", "DFT's"], [282.1, 435.4, 2, "99% C 1s", "DFT's"], [395.6, 601.4, 2, "100% N 1s", "DFT's"], [524.0, 793.8, 4, "100% O 1s", "DFT's"]], "BEB_cross_section_Å²": {"8 eV": 0.126, "10 eV": 1.19, "12 eV": 2.36, "15 eV": 3.83, "20 eV": 6.55, "30 eV": 10.2, "50 eV": 13.0, "70 eV": 13.6, "100 eV": 13.3, "200 eV": 10.8, "500 eV": 6.48, "1000 eV": 3.97}, "its_peak": {"eV": 74, "Å²": 13.6}, "BEB_rate_coefficient_for_Maxwellian_electrons_m³_per_s": {"kT = 2 eV": 1.2e-15, "kT = 3 eV": 6.4e-15, "kT = 5 eV": 2.9e-14, "kT = 10 eV": 1.1e-13}, "agreement": "Its first level, at 7.33 eV, is 1% below ωB97M-V's vertical ionisation energy without its spin–orbit shift. Its peak is 25% above that on Hartree–Fock's levels, and its rate at kT = 3 eV is 83% above theirs."}, "in_ωB97M-V": {"dipole_moment_D": 5.64, "mean_polarisability_Å³": 14.2}, "atoms_in_ωB97X-D3(BJ)_Å": "W 0.000 0.000 0.000; C -1.616 -0.951 0.370; O -2.586 -1.545 0.581; N 0.477 -1.342 -1.016; O 0.779 -2.258 -1.697", "notes_on_the_results": {"doubts": ["In the reference determinant of CCSD(T), W(CO)(NO) is a mixture of spins (⟨S²⟩ is 0.97, against 0.75 for a pure doublet), which makes CCSD(T) and B2GP-PLYP-D3(BJ) less sure.", "In the reference determinant of CCSD(T), W(CO)(NO)⁺ at the neutral's structure is a mixture of spins (⟨S²⟩ is 2.34, against 2.00 for a pure triplet), which makes CCSD(T) and B2GP-PLYP-D3(BJ) less sure."]}, "run_times": ["ωB97X-D3(BJ) relaxations of a neutral species, with its vibrations, and its single points in four functionals and with spin–orbit coupling, and its ions at that structure, its Hartree–Fock orbitals and its dipole in small fields, in PySCF (5 atoms): 1,550 s on 4 vCPUs (Intel Xeon).", "ωB97X-D3(BJ) single points of a neutral and its cation, with the neutral's Hartree–Fock orbitals and G0W0 levels, in PySCF (5 atoms): 35 s on 4 vCPUs (AMD EPYC)."]}